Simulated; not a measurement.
{"formula": "Na2Mg3F8", "space_group": "C2/m", "property": "electric field gradients and quadrupole couplings", "method": {"name": "r²SCAN", "program": "dft", "known_error": "In our tests on 74 crystals, 83 quadrupole couplings of various elements lay typically 10% from the measured ones, and within 25% four times in five, though small ones can be far off."}, "notes": ["The gradients are for atoms at rest. Vzz is the tensor's principal value of largest size. A coupling is the size of eQVzz/h, for the isotope's tabulated quadrupole moment Q (Stone, IAEA, INDC(NDS)-0833, 2021). A site's number counts its element's sites in the structure's order.", "The remaining notes are on the crystal's structure and ground state.", "The gap of a halide in r²SCAN is typically 25 to 35% too narrow, by our tests."], "structure": {"cell": {"a": 10.961, "b": 6.09, "c": 5.143, "beta": 110.08}, "sites": [["Na", "4i", 0.2782, 0, 0.8451], ["Mg", "2a", 0, 0, 0], ["Mg", "4h", 0, 0.2611, 0.5], ["F", "4i", 0.0982, 0, 0.41], ["F", "4i", 0.3945, 0, 0.5613], ["F", "8j", 0.1055, 0.2215, 0.8934]], "relaxed_in": "r²SCAN", "starting_structure": "a calculated one from the Alexandria database"}, "values": {"sites": {"Na": {"Vzz_1e21_V_per_m2": -0.46, "asymmetry": 0.05, "Vzz_axis": "at 33° to its shortest bond (to F)", "isotope": "23Na", "quadrupole_coupling_size_MHz": 1.15, "highest_NQR_line_MHz": 0.576}, "Mg1": {"Vzz_1e21_V_per_m2": 1.1, "asymmetry": 0.78, "isotope": "25Mg", "quadrupole_coupling_size_MHz": 5.3, "highest_NQR_line_MHz": 1.46}, "Mg2": {"Vzz_1e21_V_per_m2": 0.83, "asymmetry": 0.11, "isotope": "25Mg", "quadrupole_coupling_size_MHz": 4.01, "highest_NQR_line_MHz": 1.2}, "F1": {"Vzz_1e21_V_per_m2": -2.28, "asymmetry": 0.35}, "F2": {"Vzz_1e21_V_per_m2": -3.11, "asymmetry": 0.7}, "F3": {"Vzz_1e21_V_per_m2": -2.6, "asymmetry": 0.61}}}, "ground_state": {"method": "r²SCAN", "program": "dft", "energy_above_hull_meV_per_atom": 40, "magnetic_order": "none"}, "run_times": {"this_property": ["r²SCAN single point with electric field gradients (13 atoms, 245 k-points): 14 s on 4 vCPUs (Intel Xeon)."]}}